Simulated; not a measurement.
{"formula": "BiVSbO6", "space_group": "C2/c", "property": "electronic permittivity and Born charges", "method": {"name": "HSE06 perturbation theory, with the ions held, on the structure from r²SCAN+U (U = 1 eV on V), in its magnetic order", "program": "dft", "known_error": "In our tests of HSE06 on 15 magnetic insulators, beside four in which it gave no value or didn't finish, the electronic permittivity was typically 6% from the measured one, and no crystal's mean error was much over 10%, except in two compounds of Eu, whose values were 20 and 51% too high."}, "notes": ["The indices and the reflectance, at normal incidence, hold well below the gap and above the vibrations, and the polarisability is by Clausius and Mossotti's relation. A single permittivity is a mean over directions, and the single index and the reflectance follow from the mean electronic permittivity. The principal indices are listed lowest first, and the birefringence is their spread.", "Tensors have x along a and y in the plane of a and b, and a Born tensor is that of the atom at its site's listed position, with a row for each direction of the field. An element's sites are numbered in the structure's order.", "The structure's stability wasn't tested in HSE06.", "The values leave out spin–orbit coupling.", "The remaining notes are on the crystal's structure and ground state.", "r²SCAN+U can choose the wrong magnetic order, or give one to a crystal that really has none.", "A U can give moments to a compound with one d electron that really has none, as it does the metal SrVO₃, and VO₂, whose ions really pair.", "With a U, an order of the d orbitals can distort a crystal far more than it really does."], "caution": "Some of these results are doubtful; see the notes after them.", "structure": {"cell": {"a": 5.138, "b": 9.124, "c": 9.908, "beta": 91}, "sites": [["Bi", "4a", 0, 0, 0], ["V", "4e", 0, 0.3384, 0.25], ["Sb", "4e", 0, 0.664, 0.25], ["O", "8f", 0.1268, 0.496, 0.1409], ["O", "8f", 0.1817, 0.1845, 0.1403], ["O", "8f", 0.1931, 0.1852, 0.6437]], "relaxed_in": "r²SCAN+U (U = 1 eV on V)", "starting_structure": "a calculated one from the Alexandria database"}, "values": {"electronic_permittivity": 5.28, "refractive_index": 2.3, "principal_refractive_indices": [2.227, 2.311, 2.352], "birefringence": 0.125, "reflectance_below_the_gap": 0.155, "electronic_polarisability_Å3_per_formula_unit": 16.3, "electronic_permittivity_tensor": [[5.41, 0, 0.24], [0, 5.34, 0], [0.24, 0, 5.08]], "born_charges_e": [{"site": "Bi", "mean": 5.35, "tensor": [[5.02, -0.14, 0.22], [0.4, 4.93, 0.1], [-0.01, 0.08, 6.11]]}, {"site": "V", "mean": 5.44, "tensor": [[6.07, 0, 0.93], [0, 5.6, 0], [0.68, 0, 4.64]]}, {"site": "Sb", "mean": 4.9, "tensor": [[5.55, 0, -0.26], [0, 5.52, 0], [0.32, 0, 3.62]]}, {"site": "O1", "mean": -2.55, "tensor": [[-2.66, -0.31, 1.25], [-0.28, -2.65, 0.5], [1.3, 0.45, -2.35]]}, {"site": "O2", "mean": -2.55, "tensor": [[-2.32, 0.02, -0.43], [0.09, -2.98, -1.42], [-0.53, -1.38, -2.34]]}, {"site": "O3", "mean": -2.74, "tensor": [[-3.33, 0.04, -1.26], [-0.03, -2.39, -0.93], [-1.26, -0.91, -2.5]]}]}, "ground_state": {"method": "r²SCAN+U", "program": "dft", "energy_above_hull_meV_per_atom": 49, "magnetic_order": "ferromagnetic", "kind_of_order_is_decided_in_this_method": false}, "notes_on_the_results": {"notes": ["Where the gap without exact exchange is narrow or closed, as it is here, HSE06's electronic permittivity can be far off. In our test on PbS, as HSE06 relaxed it, it was 24% too low.", "The remaining notes are on the crystal's structure and ground state.", "The crystal's relaxation began in space group P-31c with 18 atoms in the primitive cell, and didn't keep that symmetry.", "The magnetic order is undecided, since the lowest states are too close to rank with confidence."]}, "run_times": {"this_property": ["HSE06 single point (18 atoms, 40 k-points, spin-polarised): 37 min on 16 vCPUs (AMD EPYC).", "HSE06 DFPT permittivity and Born charges with their ground state (18 atoms, 40 k-points, further k-points of its own for the field's response, spin-polarised): 6.7 min on 32 vCPUs (AMD EPYC).", "Together these used 13 vCPU-hours."]}}